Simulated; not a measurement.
{"formula": "Cu2PdGeSe4", "space_group": "I-42m", "property": "orbital make-up of the electronic states", "method": {"name": "r²SCAN, with Löwdin's projections of the states", "program": "our DFT code", "known_error": "In our tests on 61 crystals, our DFT code and VASP agreed within 0.05 eV on a centre and 1 point on a share nine times in ten, but another choice of orbitals often changes a share by 10 to 60% of itself, and typically moves a centre by 0.1 eV, or by 0.3 for an early metal's d and 0.7 for a metal's p."}, "notes": ["Our DFT code projects the states on free atoms' orbitals, made orthogonal by Löwdin's method, and our own script averages over energy, so counts and shares are approximate.", "A shell's centre is the mean energy of the middle 80% of its filled states, over all its element's atoms, and its marks are the means around their 10% and 90% points. Its count includes its share of the bonds, so a formally empty shell has one too.", "Energies are from the Fermi level, and states are counted down to −12 eV, or −17 for Ge 4s, Ge 4p and Se 4p. A shell may have gaps between its marks, so its centre is a mean and needn't be a level. Weight in a distant band can pull a mark far out, and the centre too.", "Densities of states are of both spins, and are converged to about 5%, except beside narrow peaks and in dips. Those at the Fermi level are averaged over about 0.1 eV, so beside a steep edge they take in its tail.", "The rest of the states lies in shells that aren't named, such as most elements' outer s, or in no orbital, as between the atoms. Most metals' empty p shells aren't projected on, so their neighbours' counts and shares take in part of that weight.", "These states are calculated without spin–orbit coupling, which would split Se 4p."], "values": {"filled_shells": {"Cu 3d": {"electrons_per_atom": 9.7, "centre_eV": -2.47, "lower_mark_eV": -4.1, "upper_mark_eV": -1.3}, "Pd 4d": {"electrons_per_atom": 9.1, "centre_eV": -2.44, "lower_mark_eV": -4.5, "upper_mark_eV": -0.6}, "Ge 4s": {"electrons_per_atom": 1.4, "centre_eV": -9.75, "lower_mark_eV": -14.8, "upper_mark_eV": -4.6}, "Ge 4p": {"electrons_per_atom": 2.2, "centre_eV": null, "lower_mark_eV": null, "upper_mark_eV": -1.5}, "Se 4p": {"electrons_per_atom": 4.5, "centre_eV": -3.84, "lower_mark_eV": -6.0, "upper_mark_eV": -0.8}}, "states_at_the_fermi_level_per_eV_per_atom": 0.58, "mean_states_per_eV_per_atom_in_ranges_from_the_fermi_level": {"−1.5 to 0 eV": 0.77, "−0.3 to 0 eV": 0.51, "0 to 0.3 eV": 0.67, "0 to 1.5 eV": 0.19}, "shares_at_the_fermi_level_percent": {"Se 4p": 52, "Pd 4d": 26, "Cu 3d": 15, "Ge 4p": 2, "Ge 4s": 1, "the rest": 5}, "states_at_the_fermi_level_per_eV_per_atom_of_its_element": {"Cu 3d": 0.35, "Pd 4d": 1.23, "Ge 4s": 0.029, "Ge 4p": 0.072, "Se 4p": 0.6}}, "structure": {"cell": {"a": 5.711, "c": 10.655}, "sites": [["Cu", "4d", 0, 0.5, 0.25], ["Pd", "2a", 0, 0, 0], ["Ge", "2b", 0, 0, 0.5], ["Se", "8i", 0.2438, 0.2438, 0.3704]], "relaxed_in": "r²SCAN", "starting_structure": "a calculated one from the Alexandria database"}, "ground_state": {"method": "r²SCAN", "program": "our DFT code", "energy_above_hull_meV_per_atom": 93, "magnetic_order": "none"}, "notes_on_the_results": {"notes": ["Part of Ge 4p lies far down, among the s bands, which pull its lower mark down to −13.9 eV, and can pull its centre too, which comes out at −5.92 eV, so neither is given as a value.", "Within 1.5 eV of the Fermi level the density of states, per eV and atom and averaged over about 0.1 eV, is highest (1.55) at the lower end of that range. Unaveraged, it is under 0.002, as in a gap or a very light band, from about +0.67 to +1.02 eV."]}, "run_times": {"this_property": ["Our DFT code, r²SCAN single point with density of states (8 atoms, 7×7×7 k-mesh, 13×13×13 k-mesh for the density of states): 27 s on 16 vCPUs (AMD EPYC)."]}}